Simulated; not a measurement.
{"series": "The hops that limit the travel of guests with a vacancy of S in zinc-blende ZnS, at the charge +2", "what_changes": "the guest", "about": "These values are gathered from the members' own records, and the series may have further members that aren't given here. A pair of members is compared in the methods that have both. The methods disagree on it if two put it in opposite orders, each by more than any stated margin, and it's otherwise too close to tell if one is within that margin. Signs are counted likewise. A percentage is null where the mean size is within the margin. Agreement between methods doesn't show that they're right.", "quantities": [{"quantity": "the migration volume, in Å³", "methods_and_checks": ["Plane-wave PAW DFT, from supercells' stresses, with each method on its own lattice. This kind missed its check against measurements. The main methods missed five measured migration volumes, all small, by 93% of their mean size on average. Only one was in a host with a gap, germanium, where r²SCAN has the right sign but over twice the size. No saddle's anisotropy was checked. A migration volume can depend on the supercell's size, mostly in oxides and Ge. In r²SCAN a larger supercell changed 13 of 77 migration volumes by over 10% and 0.5 Å³, with a median of 19% among those. Ten of them were among the 32 in oxides, and two among the five in Ge."], "members": [{"member": "O on a site of S paired with a vacancy of S", "note": "The atom that moves most is O.", "r²SCAN": 12.5, "HSE06": 14.5, "PBEsol": 11.6}, {"member": "Se on a site of S paired with a vacancy of S", "note": "The atom that moves most is S.", "r²SCAN": 1.3, "HSE06": 2.2, "PBEsol": 0.6}], "agreement": {"margin": 0.7, "all methods": {"on_each_member's_sign": {"agree": 1, "disagree": 0, "too_close_to_tell": 1}, "on_each_pair's_order": {"agree": 1, "disagree": 0}}, "HSE06 against r²SCAN": {"on_each_member's_sign": {"agree": 2, "disagree": 0}, "on_each_pair's_order": {"agree": 1, "disagree": 0}, "mean_difference": 1.45, "mean_absolute_difference_as_percent_of_the_mean_size": 21.0, "mean_absolute_difference_in_changes_between_members_as_percent_of_their_mean_size": 9.8}, "PBEsol against r²SCAN": {"on_each_member's_sign": {"agree": 1, "disagree": 0, "too_close_to_tell": 1}, "on_each_pair's_order": {"agree": 1, "disagree": 0}, "mean_difference": -0.8, "mean_absolute_difference_as_percent_of_the_mean_size": 11.6, "mean_absolute_difference_in_changes_between_members_as_percent_of_their_mean_size": 1.8}}}]}